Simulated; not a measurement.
{"series": "Se on Sb in GaSb", "what_changes": "the dopant's concentration, and with it the shape of its ordered array", "about": "These values are gathered from the members' own records, and the series may have further members that aren't given here. A pair of members is compared in the methods that have both. The methods disagree on it if two put it in opposite orders, each by more than any stated margin, and it's otherwise too close to tell if one is within that margin. Signs are counted likewise. A percentage is null where the mean size is within the margin. Agreement between methods doesn't show that they're right.", "quantities": [{"quantity": "free electrons for each dopant, with holes negative", "methods_and_checks": ["Plane-wave PAW calculations in VASP 6.6.1 (our patched build) of ordered supercells with the undoped lattice, on r²SCAN's structures (with rVV10 in a layered host), with no spin–orbit coupling. Our own script unfolds their bands onto the host's."], "members": [{"member": "1.56% of the Sb sites (2.7×10²⁰ cm⁻³)", "note": "In LAK a band edge isn't well defined.", "r²SCAN": 1.0, "TASK": 1.0, "LAK": 1.0}, {"member": "3.12% of the Sb sites (5.5×10²⁰ cm⁻³)", "note": "In r²SCAN, TASK and LAK its effect on the Fermi level is uncertain. In r²SCAN, TASK and LAK it mixes so much with the band that its mass is rough.", "r²SCAN": 1.0, "TASK": 1.0, "LAK": 1.0}, {"member": "6.25% of the Sb sites (1.1×10²¹ cm⁻³)", "note": "In HSE06, r²SCAN, TASK and LAK its effect on the Fermi level is uncertain. In HSE06, r²SCAN, TASK and LAK it mixes so much with the band that its mass is rough.", "HSE06": 1.0, "r²SCAN": 1.0, "TASK": 1.0, "LAK": 1.0}], "agreement": {"margin": 0.15, "all methods": {"on_each_member's_sign": {"agree": 3, "disagree": 0}, "on_each_pair's_order": {"agree": 0, "disagree": 0, "too_close_to_tell": 3}}, "TASK against r²SCAN": {"on_each_member's_sign": {"agree": 3, "disagree": 0}, "on_each_pair's_order": {"agree": 0, "disagree": 0, "too_close_to_tell": 3}, "mean_difference": 0.0, "mean_absolute_difference_as_percent_of_the_mean_size": 0.0, "mean_absolute_difference_in_changes_between_members_as_percent_of_their_mean_size": null}, "LAK against r²SCAN": {"on_each_member's_sign": {"agree": 3, "disagree": 0}, "on_each_pair's_order": {"agree": 0, "disagree": 0, "too_close_to_tell": 3}, "mean_difference": 0.0, "mean_absolute_difference_as_percent_of_the_mean_size": 0.0, "mean_absolute_difference_in_changes_between_members_as_percent_of_their_mean_size": null}}}, {"quantity": "the change in the gap between the host's band edges, at the undoped lattice, in eV", "methods_and_checks": ["Plane-wave PAW calculations in VASP 6.6.1 (our patched build) of ordered supercells with the undoped lattice, on r²SCAN's structures (with rVV10 in a layered host), with no spin–orbit coupling. Our own script unfolds their bands onto the host's. None of these functionals has the carriers' dynamical screening, which narrows a real doped crystal's gap, and only the hybrid has part of their exchange. The gap's narrowing by carriers missed our check: for Si in β-Ga₂O₃ and Zn in GaAs, HSE06 gave only about 12% of that inferred from measurements, and the meta-GGAs about 5%. For 11 isovalent dopants in tetrahedral hosts and In₂O₃, HSE06's change of gap, with the lattice free, always had the measured sign, and a median error of 0.02 eV, or 18% (15 to 34% in the meta-GGAs). It missed our check on the differences between one host's dopants. The array's shape matters. For 147 dopants in two shapes of cell, scaled to one concentration, r²SCAN's change of gap differed by a median of 0.012 eV (28% of it), and for one in ten by over 0.04 eV, or more than its own size. The edges are the host's own, at Γ and at Γ, and each is the mean of any states that the dopant splits, at one k-point of the cell. Its own states, a split-off one or another valley may lie further into the gap."], "members": [{"member": "1.56% of the Sb sites (2.7×10²⁰ cm⁻³)", "note": "In LAK a band edge isn't well defined.", "r²SCAN": -0.202, "TASK": -0.209}, {"member": "3.12% of the Sb sites (5.5×10²⁰ cm⁻³)", "note": "In r²SCAN, TASK and LAK its effect on the Fermi level is uncertain. In r²SCAN, TASK and LAK it mixes so much with the band that its mass is rough.", "r²SCAN": -0.066, "TASK": -0.063, "LAK": -0.072}, {"member": "6.25% of the Sb sites (1.1×10²¹ cm⁻³)", "note": "In HSE06, r²SCAN, TASK and LAK its effect on the Fermi level is uncertain. In HSE06, r²SCAN, TASK and LAK it mixes so much with the band that its mass is rough.", "HSE06": -0.28, "r²SCAN": -0.231, "TASK": -0.229, "LAK": -0.243}], "agreement": {"margin": 0.01, "all methods": {"on_each_member's_sign": {"agree": 3, "disagree": 0}, "on_each_pair's_order": {"agree": 3, "disagree": 0}}, "TASK against r²SCAN": {"on_each_member's_sign": {"agree": 3, "disagree": 0}, "on_each_pair's_order": {"agree": 3, "disagree": 0}, "mean_difference": -0.000667, "mean_absolute_difference_as_percent_of_the_mean_size": 2.4, "mean_absolute_difference_in_changes_between_members_as_percent_of_their_mean_size": 6.1}, "LAK against r²SCAN": {"on_each_member's_sign": {"agree": 2, "disagree": 0}, "on_each_pair's_order": {"agree": 1, "disagree": 0}, "mean_difference": -0.009, "mean_absolute_difference_as_percent_of_the_mean_size": 6.1, "mean_absolute_difference_in_changes_between_members_as_percent_of_their_mean_size": 3.6}}}, {"quantity": "the Fermi level's depth into the conduction band, in eV", "methods_and_checks": ["Plane-wave PAW calculations in VASP 6.6.1 (our patched build) of ordered supercells with the undoped lattice, on r²SCAN's structures (with rVV10 in a layered host), with no spin–orbit coupling. Our own script unfolds their bands onto the host's. The rise of the absorption edge, or of the Fermi level over the valence edge, missed our check: for 10 donors in oxides and GaN, HSE06's was always above the measured one, by a median of 0.24 eV, or 82%, and the meta-GGAs' by 0.23 to 0.29 eV. It had the right order in 39 of the 41 pairs of one lab's samples that differ by over 0.05 eV. Between two shapes of cell, for 120 donors and acceptors in r²SCAN, the dopant's effect on the Fermi level differed by a median of 0.006 eV (2% of its depth), and for one in ten by over 0.04 eV (9%). Its effect on the mass differed by under 4% of the mass for nine in ten."], "members": [{"member": "1.56% of the Sb sites (2.7×10²⁰ cm⁻³)", "note": "In LAK a band edge isn't well defined.", "r²SCAN": 0.614}, {"member": "3.12% of the Sb sites (5.5×10²⁰ cm⁻³)", "note": "In r²SCAN, TASK and LAK its effect on the Fermi level is uncertain. In r²SCAN, TASK and LAK it mixes so much with the band that its mass is rough.", "r²SCAN": 0.483, "TASK": 0.473, "LAK": 0.402}, {"member": "6.25% of the Sb sites (1.1×10²¹ cm⁻³)", "note": "In HSE06, r²SCAN, TASK and LAK its effect on the Fermi level is uncertain. In HSE06, r²SCAN, TASK and LAK it mixes so much with the band that its mass is rough.", "HSE06": 0.802, "r²SCAN": 0.808, "TASK": 0.779, "LAK": 0.728}], "agreement": {"margin": 0.03, "all methods": {"on_each_member's_sign": {"agree": 2, "disagree": 0}, "on_each_pair's_order": {"agree": 1, "disagree": 0}}, "TASK against r²SCAN": {"on_each_member's_sign": {"agree": 2, "disagree": 0}, "on_each_pair's_order": {"agree": 1, "disagree": 0}, "mean_difference": -0.0195, "mean_absolute_difference_as_percent_of_the_mean_size": 3.0, "mean_absolute_difference_in_changes_between_members_as_percent_of_their_mean_size": 5.8}, "LAK against r²SCAN": {"on_each_member's_sign": {"agree": 2, "disagree": 0}, "on_each_pair's_order": {"agree": 1, "disagree": 0}, "mean_difference": -0.0805, "mean_absolute_difference_as_percent_of_the_mean_size": 12.5, "mean_absolute_difference_in_changes_between_members_as_percent_of_their_mean_size": 0.3}}}, {"quantity": "the electrons' optical mass, in free electron masses", "methods_and_checks": ["Plane-wave PAW calculations in VASP 6.6.1 (our patched build) of ordered supercells with the undoped lattice, on r²SCAN's structures (with rVV10 in a layered host), with no spin–orbit coupling. Our own script unfolds their bands onto the host's. The masses missed our check against measured plasma energies: for 10 pairs of host and dopant, HSE06's median error was 32%, and the meta-GGAs' 19 to 34%. In HSE06, Mo in In₂O₃ got no mass, and counts as a miss. P in Ge was within 1%, Sn in In₂O₃ about 10% too light, C in GaAs 45% too heavy, and Nb in SrTiO₃ 65% too light. Two labs' masses for Al in ZnO themselves differ by a factor of 1.8. Between two shapes of cell, for 120 donors and acceptors in r²SCAN, the dopant's effect on the Fermi level differed by a median of 0.006 eV (2% of its depth), and for one in ten by over 0.04 eV (9%). Its effect on the mass differed by under 4% of the mass for nine in ten."], "members": [{"member": "1.56% of the Sb sites (2.7×10²⁰ cm⁻³)", "note": "In LAK a band edge isn't well defined.", "r²SCAN": 0.154, "LAK": 0.164}, {"member": "3.12% of the Sb sites (5.5×10²⁰ cm⁻³)", "note": "In r²SCAN, TASK and LAK its effect on the Fermi level is uncertain. In r²SCAN, TASK and LAK it mixes so much with the band that its mass is rough.", "r²SCAN": 0.191, "TASK": 0.196, "LAK": 0.201}, {"member": "6.25% of the Sb sites (1.1×10²¹ cm⁻³)", "note": "In HSE06, r²SCAN, TASK and LAK its effect on the Fermi level is uncertain. In HSE06, r²SCAN, TASK and LAK it mixes so much with the band that its mass is rough.", "HSE06": 0.215, "r²SCAN": 0.219, "TASK": 0.218, "LAK": 0.227}], "agreement": {"margin": 0.02, "all methods": {"on_each_member's_sign": {"agree": 3, "disagree": 0}, "on_each_pair's_order": {"agree": 3, "disagree": 0}}, "LAK against r²SCAN": {"on_each_member's_sign": {"agree": 3, "disagree": 0}, "on_each_pair's_order": {"agree": 3, "disagree": 0}, "mean_difference": 0.00933, "mean_absolute_difference_as_percent_of_the_mean_size": 5.0, "mean_absolute_difference_in_changes_between_members_as_percent_of_their_mean_size": 3.1}, "TASK against r²SCAN": {"on_each_member's_sign": {"agree": 2, "disagree": 0}, "on_each_pair's_order": {"agree": 1, "disagree": 0}, "mean_difference": 0.002, "mean_absolute_difference_as_percent_of_the_mean_size": 1.5, "mean_absolute_difference_in_changes_between_members_as_percent_of_their_mean_size": 21.4}}}, {"quantity": "the electrons' optical mass over that of the undoped host's rigid bands with as many, less one, in %", "methods_and_checks": ["Plane-wave PAW calculations in VASP 6.6.1 (our patched build) of ordered supercells with the undoped lattice, on r²SCAN's structures (with rVV10 in a layered host), with no spin–orbit coupling. Our own script unfolds their bands onto the host's. Between two shapes of cell, for 120 donors and acceptors in r²SCAN, the dopant's effect on the Fermi level differed by a median of 0.006 eV (2% of its depth), and for one in ten by over 0.04 eV (9%). Its effect on the mass differed by under 4% of the mass for nine in ten."], "members": [{"member": "1.56% of the Sb sites (2.7×10²⁰ cm⁻³)", "note": "In LAK a band edge isn't well defined.", "r²SCAN": 2.0, "LAK": 2.0}, {"member": "3.12% of the Sb sites (5.5×10²⁰ cm⁻³)", "note": "In r²SCAN, TASK and LAK its effect on the Fermi level is uncertain. In r²SCAN, TASK and LAK it mixes so much with the band that its mass is rough.", "r²SCAN": 13.0, "TASK": 12.0, "LAK": 14.0}, {"member": "6.25% of the Sb sites (1.1×10²¹ cm⁻³)", "note": "In HSE06, r²SCAN, TASK and LAK its effect on the Fermi level is uncertain. In HSE06, r²SCAN, TASK and LAK it mixes so much with the band that its mass is rough.", "HSE06": 7.0, "r²SCAN": 8.0, "TASK": 8.0, "LAK": 8.0}], "agreement": {"margin": 8.0, "all methods": {"on_each_member's_sign": {"agree": 1, "disagree": 0, "too_close_to_tell": 2}, "on_each_pair's_order": {"agree": 1, "disagree": 0, "too_close_to_tell": 2}}, "LAK against r²SCAN": {"on_each_member's_sign": {"agree": 1, "disagree": 0, "too_close_to_tell": 2}, "on_each_pair's_order": {"agree": 1, "disagree": 0, "too_close_to_tell": 2}, "mean_difference": 0.333, "mean_absolute_difference_as_percent_of_the_mean_size": null, "mean_absolute_difference_in_changes_between_members_as_percent_of_their_mean_size": null}, "TASK against r²SCAN": {"on_each_member's_sign": {"agree": 1, "disagree": 0, "too_close_to_tell": 1}, "on_each_pair's_order": {"agree": 0, "disagree": 0, "too_close_to_tell": 1}, "mean_difference": -0.5, "mean_absolute_difference_as_percent_of_the_mean_size": 4.8, "mean_absolute_difference_in_changes_between_members_as_percent_of_their_mean_size": null}}}, {"quantity": "the rise of the vertical absorption edge with electrons, at the undoped lattice, in eV", "methods_and_checks": ["Plane-wave PAW calculations in VASP 6.6.1 (our patched build) of ordered supercells with the undoped lattice, on r²SCAN's structures (with rVV10 in a layered host), with no spin–orbit coupling. Our own script unfolds their bands onto the host's. None of these functionals has the carriers' dynamical screening, which narrows a real doped crystal's gap, and only the hybrid has part of their exchange. The rise of the absorption edge, or of the Fermi level over the valence edge, missed our check: for 10 donors in oxides and GaN, HSE06's was always above the measured one, by a median of 0.24 eV, or 82%, and the meta-GGAs' by 0.23 to 0.29 eV. It had the right order in 39 of the 41 pairs of one lab's samples that differ by over 0.05 eV."], "members": [{"member": "1.56% of the Sb sites (2.7×10²⁰ cm⁻³)", "note": "In LAK a band edge isn't well defined.", "r²SCAN": 0.426, "LAK": 0.35}, {"member": "3.12% of the Sb sites (5.5×10²⁰ cm⁻³)", "note": "In r²SCAN, TASK and LAK its effect on the Fermi level is uncertain. In r²SCAN, TASK and LAK it mixes so much with the band that its mass is rough.", "r²SCAN": 0.439, "TASK": 0.443, "LAK": 0.352}, {"member": "6.25% of the Sb sites (1.1×10²¹ cm⁻³)", "note": "In HSE06, r²SCAN, TASK and LAK its effect on the Fermi level is uncertain. In HSE06, r²SCAN, TASK and LAK it mixes so much with the band that its mass is rough.", "HSE06": 0.554, "r²SCAN": 0.61, "TASK": 0.601, "LAK": 0.516}], "agreement": {"margin": 0.03, "all methods": {"on_each_member's_sign": {"agree": 3, "disagree": 0}, "on_each_pair's_order": {"agree": 2, "disagree": 0, "too_close_to_tell": 1}}, "LAK against r²SCAN": {"on_each_member's_sign": {"agree": 3, "disagree": 0}, "on_each_pair's_order": {"agree": 2, "disagree": 0, "too_close_to_tell": 1}, "mean_difference": -0.0857, "mean_absolute_difference_as_percent_of_the_mean_size": 17.4, "mean_absolute_difference_in_changes_between_members_as_percent_of_their_mean_size": 9.8}, "TASK against r²SCAN": {"on_each_member's_sign": {"agree": 2, "disagree": 0}, "on_each_pair's_order": {"agree": 1, "disagree": 0}, "mean_difference": -0.0025, "mean_absolute_difference_as_percent_of_the_mean_size": 1.2, "mean_absolute_difference_in_changes_between_members_as_percent_of_their_mean_size": 7.6}}}, {"quantity": "the change in the gap once the lattice is free, in eV", "methods_and_checks": ["Plane-wave PAW calculations in VASP 6.6.1 (our patched build) of ordered supercells with the undoped lattice, on r²SCAN's structures (with rVV10 in a layered host), with no spin–orbit coupling. Our own script unfolds their bands onto the host's. None of these functionals has the carriers' dynamical screening, which narrows a real doped crystal's gap, and only the hybrid has part of their exchange. The gap's narrowing by carriers missed our check: for Si in β-Ga₂O₃ and Zn in GaAs, HSE06 gave only about 12% of that inferred from measurements, and the meta-GGAs about 5%. For 11 isovalent dopants in tetrahedral hosts and In₂O₃, HSE06's change of gap, with the lattice free, always had the measured sign, and a median error of 0.02 eV, or 18% (15 to 34% in the meta-GGAs). It missed our check on the differences between one host's dopants. The array's shape matters. For 147 dopants in two shapes of cell, scaled to one concentration, r²SCAN's change of gap differed by a median of 0.012 eV (28% of it), and for one in ten by over 0.04 eV, or more than its own size. The edges are the host's own, at Γ and at Γ, and each is the mean of any states that the dopant splits, at one k-point of the cell. Its own states, a split-off one or another valley may lie further into the gap. To that is added the undoped host's change of gap, in r²SCAN, under the strain that would free the doped cell."], "members": [{"member": "3.12% of the Sb sites (5.5×10²⁰ cm⁻³)", "note": "In r²SCAN, TASK and LAK its effect on the Fermi level is uncertain. In r²SCAN, TASK and LAK it mixes so much with the band that its mass is rough.", "r²SCAN": -0.066, "TASK": -0.063, "LAK": -0.072}, {"member": "6.25% of the Sb sites (1.1×10²¹ cm⁻³)", "note": "In HSE06, r²SCAN, TASK and LAK its effect on the Fermi level is uncertain. In HSE06, r²SCAN, TASK and LAK it mixes so much with the band that its mass is rough.", "HSE06": -0.278, "r²SCAN": -0.229, "TASK": -0.228, "LAK": -0.241}], "agreement": {"margin": 0.01, "all methods": {"on_each_member's_sign": {"agree": 2, "disagree": 0}, "on_each_pair's_order": {"agree": 1, "disagree": 0}}, "TASK against r²SCAN": {"on_each_member's_sign": {"agree": 2, "disagree": 0}, "on_each_pair's_order": {"agree": 1, "disagree": 0}, "mean_difference": 0.002, "mean_absolute_difference_as_percent_of_the_mean_size": 1.4, "mean_absolute_difference_in_changes_between_members_as_percent_of_their_mean_size": 1.2}, "LAK against r²SCAN": {"on_each_member's_sign": {"agree": 2, "disagree": 0}, "on_each_pair's_order": {"agree": 1, "disagree": 0}, "mean_difference": -0.009, "mean_absolute_difference_as_percent_of_the_mean_size": 6.1, "mean_absolute_difference_in_changes_between_members_as_percent_of_their_mean_size": 3.7}}}, {"quantity": "the lattice's mean linear strain over the dopants' density, in Å³", "methods_and_checks": ["r²SCAN in VASP 6.6.1 (our patched build): the stress of an ordered supercell, relaxed at the undoped lattice, over the host's stiffness. Against measured lattices, for 17 dopants in Si, Ge, diamond, GaAs, GaSb and two oxides, the median error in the strain over the dopants' density was 0.25 Å³, or 9%, with every sign right, which passed our check. In those oxides, Nb's in SrTiO₃ was 1% too large, and Sn's in In₂O₃ 37% too small. It has no layered host. "], "members": [{"member": "3.12% of the Sb sites (5.5×10²⁰ cm⁻³)", "note": "In r²SCAN, TASK and LAK its effect on the Fermi level is uncertain. In r²SCAN, TASK and LAK it mixes so much with the band that its mass is rough.", "r²SCAN": -0.04}, {"member": "6.25% of the Sb sites (1.1×10²¹ cm⁻³)", "note": "In HSE06, r²SCAN, TASK and LAK its effect on the Fermi level is uncertain. In HSE06, r²SCAN, TASK and LAK it mixes so much with the band that its mass is rough.", "r²SCAN": -0.07}]}]}